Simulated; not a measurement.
{"formula": "MgAuZn2", "space_group": "Cmcm", "property": "orbital make-up of the electronic states", "method": {"name": "r²SCAN, with Löwdin's projections of the states", "program": "our DFT code", "known_error": "In our tests on 61 crystals, our DFT code and VASP agreed within 0.05 eV on a centre and 1 point on a share nine times in ten, but another choice of orbitals often changes a share by 10 to 60% of itself, and typically moves a centre by 0.1 eV, or by 0.3 for an early metal's d and 0.7 for a metal's p."}, "notes": ["Our DFT code projects the states on free atoms' orbitals, made orthogonal by Löwdin's method, and our own script averages over energy, so counts and shares are approximate.", "A shell's centre is the mean energy of the middle 80% of its filled states, over all its element's atoms, and its marks are the means around their 10% and 90% points. Its count includes its share of the bonds, so a formally empty shell has one too.", "In our tests against measurement (in arXiv:1505.05245 and arXiv:2007.11150), r²SCAN put the d states of Zn and Cd 1.6 to 3.2 eV too high.", "Energies are from the Fermi level, and states are counted down to −12 eV, or −17 for Zn 3d. A shell may have gaps between its marks, so its centre is a mean and needn't be a level. Weight in a distant band can pull a mark far out, and the centre too.", "Densities of states are of both spins, and are converged to about 5%, except beside narrow peaks and in dips. Those at the Fermi level are averaged over about 0.1 eV, so beside a steep edge they take in its tail.", "These states are calculated without spin–orbit coupling, which would split Au 5d."], "caution": "Some of these results are doubtful; see the notes after them.", "structure": {"cell": {"a": 4.175, "b": 9.021, "c": 7.378}, "sites": [["Mg", "4c", 0, 0.0675, 0.25], ["Au", "4c", 0, 0.7687, 0.25], ["Zn", "8f", 0, 0.3683, 0.064]], "relaxed_in": "r²SCAN", "starting_structure": "a calculated one from the Alexandria database"}, "values": {"filled_shells": {"Au 5d": {"electrons_per_atom": 9.8, "centre_eV": -5.39, "lower_mark_eV": -7.0, "upper_mark_eV": -4.4}, "Zn 3d": {"electrons_per_atom": 10.0, "centre_eV": -7.6, "lower_mark_eV": -8.0, "upper_mark_eV": -6.8}}, "states_at_the_fermi_level_per_eV_per_atom": 0.3, "mean_states_per_eV_per_atom_in_ranges_from_the_fermi_level": {"−1.5 to 0 eV": 0.3, "−0.3 to 0 eV": 0.32, "0 to 0.3 eV": 0.28, "0 to 1.5 eV": 0.28}, "shares_at_the_fermi_level_percent": {"Au 5d": 3, "Zn 3d": 1, "the rest": 96}, "states_at_the_fermi_level_per_eV_per_atom_of_its_element": {"Au 5d": 0.04, "Zn 3d": 0.005}}, "ground_state": {"method": "r²SCAN", "program": "our DFT code", "energy_above_hull_meV_per_atom": 41, "magnetic_order": "none"}, "notes_on_the_results": {"notes": ["Within 1.5 eV of the Fermi level the density of states, per eV and atom and averaged over about 0.1 eV, is highest (0.33) at −0.80 eV. Within 1.5 eV of the Fermi level it is lowest (0.25) at +1.30 eV.", "The rest of the states lies in shells that aren't named, such as most elements' outer s, or in no orbital, as between the atoms. At the Fermi level it is so large that the named shells are a poor description. Most metals' empty p shells aren't projected on, so their neighbours' counts and shares take in part of that weight."]}, "run_times": {"this_property": ["Our DFT code, r²SCAN single point with density of states (8 atoms, 405 k-points, 2,601-point k-mesh for the density of states): 18 s on 16 vCPUs (Intel Xeon)."]}}